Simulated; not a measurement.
{"formula": "WNi4Ir", "space_group": "F-43m", "property": "orbital make-up of the electronic states", "method": {"name": "r²SCAN, with Löwdin's projections of the states", "program": "our DFT code", "known_error": "In our tests on 61 crystals, our DFT code and VASP agreed within 0.05 eV on a centre and 1 point on a share nine times in ten, but another choice of orbitals often changes a share by 10 to 60% of itself, and typically moves a centre by 0.1 eV, or by 0.3 for an early metal's d and 0.7 for a metal's p."}, "notes": ["Our DFT code projects the states on free atoms' orbitals, made orthogonal by Löwdin's method, and our own script averages over energy, so counts and shares are approximate.", "A shell's centre is the mean energy of the middle 80% of its filled states, over all its element's atoms, and its marks are the means around their 10% and 90% points. Its count includes its share of the bonds, so a formally empty shell has one too.", "Energies are from the Fermi level, and states are counted down to −12 eV, or −17 for W 5d. A shell may have gaps between its marks, so its centre is a mean and needn't be a level. Weight in a distant band can pull a mark far out, and the centre too.", "Densities of states are of both spins, and are converged to about 5%, except beside narrow peaks and in dips. Those at the Fermi level are averaged over about 0.1 eV, so beside a steep edge they take in its tail.", "The rest of the states lies in shells that aren't named, such as most elements' outer s, or in no orbital, as between the atoms. Most metals' empty p shells aren't projected on, so their neighbours' counts and shares take in part of that weight.", "These states are calculated without spin–orbit coupling, which would split Ir 5d and W 5d."], "caution": "The crystal's structure or ground state is in some doubt; see the notes after the results.", "structure": {"cell": {"a": 6.542}, "sites": [["W", "4a", 0, 0, 0], ["Ni", "16e", 0.6247, 0.6247, 0.6247], ["Ir", "4c", 0.25, 0.25, 0.25]], "relaxed_in": "r²SCAN", "starting_structure": "a calculated one from the Alexandria database"}, "values": {"filled_shells": {"W 5d": {"electrons_per_atom": 5.0, "centre_eV": -3.46, "lower_mark_eV": -6.0, "upper_mark_eV": -1.0}, "Ni 3d": {"electrons_per_atom": 8.8, "centre_eV": -2.44, "lower_mark_eV": -4.6, "upper_mark_eV": -0.7}, "Ir 5d": {"electrons_per_atom": 8.0, "centre_eV": -3.47, "lower_mark_eV": -5.8, "upper_mark_eV": -0.8}}, "states_at_the_fermi_level_per_eV_per_atom": 0.85, "mean_states_per_eV_per_atom_in_ranges_from_the_fermi_level": {"−1.5 to 0 eV": 1.62, "−0.3 to 0 eV": 0.68, "0 to 0.3 eV": 0.73, "0 to 1.5 eV": 0.79}, "shares_at_the_fermi_level_percent": {"Ni 3d": 61, "Ir 5d": 17, "W 5d": 14, "the rest": 8}, "states_at_the_fermi_level_per_eV_per_atom_of_its_element": {"W 5d": 0.7, "Ni 3d": 0.78, "Ir 5d": 0.87}}, "ground_state": {"method": "r²SCAN", "program": "our DFT code", "energy_above_hull_meV_per_atom": 62, "magnetic_order": "ferromagnetic"}, "notes_on_the_results": {"notes": ["Within 1.5 eV of the Fermi level the density of states, per eV and atom and averaged over about 0.1 eV, is highest (2.28) at −1.05 eV. It stays above half of that from −2.18 to −0.43 eV, which reaches beyond those 1.5 eV. Within 1.5 eV of the Fermi level it is lowest (0.59) at −0.20 eV.", "The remaining notes are on the crystal's structure and ground state.", "DFT often gives a metal weak moments that the real one lacks, so this one's may not be real."]}, "run_times": {"this_property": ["Our DFT code, r²SCAN single point with density of states (6 atoms, 10×10×10 k-mesh, 17×17×17 k-mesh for the density of states, spin-polarised): 87 s on 4 vCPUs (AMD EPYC)."]}}